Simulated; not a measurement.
{"formula": "Cs2SeS4", "space_group": "C2/m", "property": "relaxed structure and formation energy", "method": {"name": "r²SCAN+rVV10", "program": "our DFT code"}, "notes": ["A learned potential took the relaxation's first steps, and DFT finished it. No distortion of lower symmetry was looked for, except any that an order of spins or orbitals brings, so the crystal may be unstable against one.", "The hull is built from a list of measured and predicted phases of these elements, in the same method. Most of those were relaxed by a learned potential and then loosely by DFT, which in a few left the potential's cell as it was.", "The formation energy is relative to bcc Cs, trigonal Se and orthorhombic S₈.", "Our list of phases has no other structure of this formula, so none was compared.", "The gap in r²SCAN+rVV10 is typically 20 to 30% too narrow, by our tests."], "values": {"formation_energy_eV_per_atom": -0.745, "energy_above_hull_meV_per_atom": 28, "cohesive_energy_eV_per_atom": 3.11, "band_gap_eV": 1.63, "gap_is_direct": false, "least_direct_gap_eV": 1.72, "density_g_per_cm3": 3.71, "volume_Å3_per_atom": 30.22, "magnetic_order": "none", "dimensions_of_bonding": 3, "is_polar": false, "nearest_neighbours_Å": {"S–S": 2.05, "Se–S": 2.57, "Cs–S": 3.54}, "neighbours": {"Cs": "8 S at 3.54 to 3.61 Å and 1 Se at 3.74 Å [2 more S at 4.38 Å]", "Se": "4 S at 2.57 Å and 2 Cs at 3.74 Å", "S": "1 S at 2.05 Å, 1 Se at 2.57 Å (S–S–Se 109°) and 4 Cs at 3.54 to 3.61 Å"}, "lowest_mixture_of_other_formulas": [{"formula": "Cs2S5", "space_group": "P2_12_12_1", "share_of_atoms": 0.8, "formation_energy_eV_per_atom": -0.779, "structure_is_from": "the Materials Project"}, {"formula": "Cs2Se5", "space_group": "P2_12_12_1", "share_of_atoms": 0.2, "formation_energy_eV_per_atom": -0.75, "structure_is_from": "the Materials Project"}], "energy_above_that_mixture_meV_per_atom": 28}, "structure": {"cell": {"a": 11.49, "b": 8.223, "c": 4.914, "beta": 114.33}, "sites": [["Cs", "4i", 0.3166, 0, 0.6583], ["Se", "2a", 0, 0, 0], ["S", "8j", 0.0643, 0.2213, 0.7198]], "relaxed_in": "r²SCAN+rVV10", "before_relaxation": {"source": "a calculated one, made by putting other elements into a structure from the Materials Project or the Crystallography Open Database and relaxing it with the learned potential PET-OMat", "space_group": "C2/m", "cell": {"a": 11.553, "b": 8.663, "c": 5.003, "beta": 111.69}, "sites": [["Cs", "4i", 0.3113, 0, 0.654], ["Se", "2a", 0, 0, 0], ["S", "8j", 0.0566, 0.2181, 0.7144]]}}, "repeats": [{"of": "relaxation and ground state", "report": ["VASP relaxed Cs₂SeS₄ again in r²SCAN+rVV10, from our DFT code's structure but with its own starting spins, with VASP's own PAW files and energies of the elements. Our DFT code's values are in brackets.", "It has space group C2/m, with a = 11.502 Å (11.490 Å), b = 8.227 Å (8.223 Å), c = 4.912 Å (4.914 Å), β = 114.31° (114.33°), and no atom shifted by more than 0.002 Å within the cell.", "Formation energy: −0.745 eV per atom (−0.745).", "Volume: 30.25 Å³ per atom (30.22).", "Gap: 1.64 eV (1.63)."], "run_times": {"this_calculation": ["The learned potential PET-OMat, finite-difference Hessian to precondition DFT's relaxation (7 atoms): 13 s on 4 vCPUs (AMD EPYC)."]}}], "notes_on_the_results": {"notes": ["No moments survive from a start with parallel spins.", "The band gap is indirect, from a point near k = (0.57, 0.55, −0.3) to the zone-boundary point k = (1, 0, −0.5). The least direct gap lies at the zone-boundary point k = (1, 0, −0.5). Here k is in the reciprocal axes of the conventional cell."], "on_the_method": {"known_error": "On compounds with a large volume per atom in our tests, it missed measured formation enthalpies by 0.06 eV per atom and volumes by 1.7% on average. Its competing phases and elements may have used any of our builds. Put on one zero, their energies agreed within 0.13 meV per atom in nine of ten, but about one magnetic run in fifty ended in another state."}}, "run_times": {"relaxation_and_ground_state": ["The learned potential PET-MAD, first guess at the structure, which DFT may not use (7 atoms): 11 s on 4 vCPUs (AMD EPYC).", "Our DFT code, r²SCAN+rVV10 single point, 2 runs (7 atoms): 19 s (45 k-points, spin-polarised) and 20 s (192 k-points) on 4 vCPUs (Intel Xeon).", "Our DFT code, r²SCAN+rVV10 relaxation (7 atoms, 45 k-points, 7 steps): 19 s on 4 vCPUs (Intel Xeon).", "Our DFT code, r²SCAN+rVV10 single point with band energies (7 atoms, 45 k-points, bands at 107 k-points): 17 s on 16 vCPUs (Intel Xeon).", "Our DFT code, r²SCAN+rVV10 single point with band energies, 2 runs (7 atoms, 45 k-points): 10 s (bands at 17 k-points) and 13 s (bands at 44 k-points) on 4 vCPUs (Intel Xeon).", "Together these used 11 vCPU-minutes."]}}